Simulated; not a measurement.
{"formula": "K2SnBr6", "space_group": "Fm-3m", "property": "Mössbauer parameters", "of": {"nucleus": "119Sn"}, "method": {"name": "r²SCAN+rVV10", "program": "dft", "known_error": "In our tests its isomer shifts missed 27 measured ones by 0.12 mm/s on average, and its splittings were typically a quarter off, and too large for tin(II)."}, "notes": ["The parameters are for atoms at rest. Velocities are for the γ ray of 23.87 keV.", "The isomer shift is against CaSnO₃ or SnO₂, from the density at the nucleus by a straight line that is fitted to the measured shifts of 27 sites. How well it ranks similar crystals hasn't been tested.", "The values leave out spin–orbit coupling.", "The remaining notes are on the crystal's structure and ground state.", "A real form can lie above another if it is made at high pressure or temperature. DFT can also misrank two forms, as r²SCAN puts rutile above anatase, and hcp Co above bcc.", "The gap of a halide in r²SCAN+rVV10 is typically 25 to 35% too narrow, by our tests."], "caution": "The crystal's structure or ground state is in some doubt; see the notes after the results.", "structure": {"cell": {"a": 10.495}, "sites": [["K", "8c", 0.25, 0.25, 0.25], ["Sn", "4a", 0, 0, 0], ["Br", "24e", 0.2484, 0, 0]], "relaxed_in": "r²SCAN+rVV10", "starting_structure": "a calculated one from the Materials Project"}, "values": {"sites": {"Sn": {"isomer_shift_mm_per_s": 1.02, "quadrupole_splitting_mm_per_s": 0}}}, "ground_state": {"method": "r²SCAN+rVV10", "program": "dft", "energy_above_hull_meV_per_atom": 16, "magnetic_order": "none"}, "notes_on_the_results": {"notes": ["By Löwdin's projections, Sn's valence shell holds 1.16 s and 1.93 p electrons. These counts move charge from anions to cations, so they compare only between sites with like neighbours, and to about 0.03 electron. In a few test crystals an s electron was worth about +3.6 mm/s of shift, and a p electron −0.4.", "The remaining notes are on the crystal's structure and ground state.", "The crystal lies 16 meV per atom above another structure of this formula, one from the Materials Project in space group P2_1/c."]}, "run_times": {"this_property": ["r²SCAN+rVV10 single point with electric field gradients (9 atoms, 5×5×5 k-mesh): 11 s on 4 vCPUs (AMD EPYC).", "r²SCAN+rVV10 single point (9 atoms, 5×5×5 k-mesh): 12 s on 4 vCPUs (AMD EPYC).", "Together these used 92 vCPU-seconds."]}}